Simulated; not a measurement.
{"step": "Rh(CH2CHCH2)* → Rh* + CH2CHCH2*", "face": "Rh(211)", "about": "Part of a network of reactions for the thermal atomic layer deposition of Rh on itself. The slab was cut from the crystal at rev-vdW-DF2's lattice (a = 3.811 Å), and is 8.4 Å thick, with its lowest 50% of atoms held. It has (111) terraces three atoms wide, between (100) steps. In rev-vdW-DF2's tests of this slab with Cl, CO and an adatom, a finer k-mesh than the energies' moved an energy of adsorption by up to 0.02 eV (1.3%), a wider cell (where the site was the same) by 0.006 eV (0.4%), and more held layers by 0.03 eV (1.7%), where the percentages are of those energies' mean size. The clean slab has no moment in rev-vdW-DF2, but r²SCAN+rVV10 has a magnetic state that is 2 meV an atom lower, which isn't used.", "method": "Plane-wave PAW DFT in our DFT code. rev-vdW-DF2 made the structures and vibrations, from starts that learned potentials proposed, and r²SCAN+rVV10, optB88-vdW and RPBE are single points on those structures. optB88-vdW is close kin to rev-vdW-DF2, so their agreement shows little, and RPBE has no dispersion, so it binds large fragments too weakly. A star marks what is adsorbed. Each fragment is alone in its cell on a clean face, where a film that grows is crowded and rough. Energies are electronic, with no zero-point energy unless they say so. The slab is Rh72, with its lowest 36 atoms held, in a cell of 1.07 nm² by 25 Å, with a dipole correction. Its k-mesh is 2×2 shifted for structures and 3×3 for energies, which are extrapolated from a Gaussian smearing of 0.2 eV. Each energy had a search for lower electronic states. rev-vdW-DF2's also tested for a magnet, and the other methods have spin only where it found one. Wavenumbers are with the slab held still, so by the reduced mass the stretch of a bond to one of its atoms is too low, by up to about half where that atom is much the lighter. Reactants and products are each at their lowest found, and apart, from runs that aren't among those timed here. Atoms count as bonded within 1.22 times the sum of their covalent radii plus 0.1 Å, and hollows of different stacking aren't told apart.", "search": "The learned potential PET-MAD began 32 scans, and refined the lowest, which it also tried at 24 other places. Another learned potential climbed from 32 copies of the lowest tops. DFT tried 3 of the lowest paths, and a lower one may exist. Moves between sites and conformers are taken to be faster than the step. One calculator jumped between all these structures, which is the likely cause of any warning on its trajectory's energy.", "known_errors": ["Against 15 barriers of small molecules on Ru, Rh, Ir and NiAl, derived from measurements (three are those of functionals that match molecular beams, one of them RPBE), the mean absolute error was 0.41 eV (46% of the mean size) in rev-vdW-DF2, 0.50 (55%) in r²SCAN+rVV10, 0.35 (39%) in optB88-vdW and 0.16 (18%) in RPBE. On average rev-vdW-DF2 put the 7 from the gas 0.56 eV (77%) too low, the 5 splittings on the surface 0.29 eV (31%) too low and the 3 recombinations 0.28 eV (22%) too high. In rev-vdW-DF2, 29 differences between them of over 0.2 eV (0.87 on average) were 58% off, and 86% had the right sign. So rev-vdW-DF2 missed our pass mark (0.2 eV and 25%, with differences under 50% off and 85% right in sign). RPBE met it. Trends between faces are barely tested. No measured case had a halogen, a precursor or a large ligand, or was on Mo or a silicide.", "In all 26 whole reactions that were checked against tabulated enthalpies (of metal halides, carbonyls and RuO₄), all four methods put the way from the gaseous precursor to the film too far uphill, by a mean 1.6 to 1.9 eV a molecule (47% to 57% of the mean size). Their spread doesn't show this error, and how it's shared among the steps is unknown.", "A random 162 steps were searched again on PET-MAD alone, about three times as hard and from another seed. In rev-vdW-DF2 its top was over 0.1 eV lower (about 14% of a typical barrier) in 24, and that much higher in 11. Only 10 of the lower ones were converged saddles that lead to the products, and those were at most 0.5 eV lower.", "As a test of the program alone, VASP made r²SCAN+rVV10 single points on the same structures for 1099 steps of smaller fragments without spin. Its barriers differed from our DFT code's by a mean 0.004 eV (0.6% of their mean size), and by at most 0.03."], "outcome": "In DFT a rough band between a minimum of the reactants and one of the products showed no saddle above both, so the top is the highest minimum on it.", "top_above_the_reactants_eV": {"rev-vdW-DF2": 0.05, "r²SCAN+rVV10": 0.08, "optB88-vdW": 0.0, "RPBE": -0.04, "range": "0.12 eV, of values near zero (0.08 eV without RPBE)"}, "reaction_energy_eV": {"rev-vdW-DF2": -0.13, "r²SCAN+rVV10": -0.11, "optB88-vdW": -0.18, "RPBE": -0.23, "range": "0.12 eV, 74% of their mean size (0.07 eV without RPBE)", "signs": "agree"}, "rates": {"about": "By transition-state theory, at kT/h over the highest in free energy of the top and the two sides, with no tunnelling, diffusion or count of equivalent paths. Where two fragments meet, a constant is per site, and is to be multiplied by both coverages. The adsorbate's atoms vibrate harmonically on a rigid slab, with imaginary modes and those under 50 cm⁻¹ raised to that, which understates the entropy of what is loosely bound.", "°C": [200, 300, 400], "forward": {"rev-vdW-DF2_zero_point_change_to_the_top_eV": 0.02, "rev-vdW-DF2_prefactor_over_the_top_at_300_°C_per_s": "1.9e+13", "log10_rate_constant_per_s": {"rev-vdW-DF2": [12.5, 12.7, 12.9], "r²SCAN+rVV10": [12.2, 12.5, 12.7], "optB88-vdW": [13.0, 13.1, 13.1], "RPBE": [13.0, 13.1, 13.1], "range": [0.8, 0.6, 0.4], "range_without_RPBE": [0.8, 0.6, 0.4]}}, "backward": {"rev-vdW-DF2_zero_point_change_to_the_top_eV": -0.01, "rev-vdW-DF2_prefactor_over_the_top_at_300_°C_per_s": "1.2e+13", "log10_rate_constant_per_s": {"rev-vdW-DF2": [11.2, 11.6, 11.9], "r²SCAN+rVV10": [11.1, 11.5, 11.8], "optB88-vdW": [11.2, 11.6, 11.8], "RPBE": [10.7, 11.1, 11.4], "range": [0.5, 0.5, 0.5], "range_without_RPBE": [0.1, 0.1, 0.1]}}}, "in_rev-vdW-DF2": {"apart": {"Rh(CH2CHCH2)*": "Rh to 5 Rh; C to 1 Rh (×2); C to 2 Rh", "Rh*": "Rh to 5 Rh", "CH2CHCH2*": "C to 1 Rh (×2); C to 2 Rh"}, "along_the_path": {"before": {"eV_against_the_top_on_the_structures_mesh": -0.02, "parting_Rh1–C7_Å": 2.31, "bonded": "Rh to 5 Rh; C to 1 Rh (×3)"}, "top": {"eV_against_the_top_on_the_structures_mesh": 0.0, "parting_Rh1–C7_Å": 3.1, "bonded": "Rh to 5 Rh; C to 1 Rh (×3)"}, "after": {"eV_against_the_top_on_the_structures_mesh": 0.0, "parting_Rh1–C7_Å": 3.1, "bonded": "Rh to 5 Rh; C to 1 Rh (×3)"}}, "at_the_top": {"bonds_to_the_slab_Å": {"Rh1–Rh(s)": [2.52, 2.54, 2.6, 2.64, 2.66], "C2–Rh(s)": [2.13], "C5–Rh(s)": [2.25], "C7–Rh(s)": [2.11]}, "own_bonds_Å": {"C2–H3": 1.1, "C2–H4": 1.09, "C2–C5": 1.42, "C5–H6": 1.09, "C5–C7": 1.46, "C7–H8": 1.1, "C7–H9": 1.1}, "bader_charge_e": -0.12, "bader_charges_e": {"Rh1": 0.0, "C2": -0.11, "H3": 0.04, "H4": 0.03, "C5": -0.07, "H6": 0.04, "C7": -0.11, "H8": 0.0, "H9": 0.04}, "work_function_eV": {"clean": 5.15, "with_it": 4.61}, "d_band_centre_of_the_bonded_atoms_when_clean_eV": -1.73, "largest_move_of_a_slab_atom_Å": 0.11, "wavenumbers_cm-1": "47 81 91 118 127 176 327 388 400 467 654 705 878 882 921 951 965 1166 1201 1351 1400 1451 2892 2997 3021 3041 3077", "structure_Å": "Rh1 0.00 0.00 0.72; C2 -4.33 1.61 2.09; H3 -3.50 2.32 2.12; H4 -5.28 1.98 2.48; C5 -4.05 0.22 2.15; H6 -4.88 -0.46 2.39; C7 -2.72 -0.37 2.16; H8 -1.93 0.32 2.49; H9 -2.64 -1.36 2.63; Rh(s) -1.03 0.96 -1.39; Rh(s) 1.11 -0.77 -1.41; Rh(s) 1.41 1.78 -0.66; Rh(s) -2.44 -0.78 0.11; Rh(s) -0.32 -2.48 0.02; Rh(s) -4.54 0.93 0.08"}}, "notes": ["Another path has a saddle in rev-vdW-DF2, at +0.64 eV from this top.", "In RPBE the top lies below the reactants or the products, so the barrier is only the rise to the higher of those."], "run_times": ["a search for a fragment's poses with the learned potential PET-MAD (81 atoms): 328 s on 16 vCPUs (AMD EPYC).", "a search for a step's saddles with the learned potential PET-MAD (81 atoms): 1,135 s on 16 vCPUs (AMD EPYC).", "rev-vdW-DF2 search for a saddle and its ends in our DFT code, with the learned potential PET-MAD choosing the steps, 2 runs (81 atoms): 403 to 1,316 s each on 16 vCPUs (AMD EPYC, Intel Xeon).", "rev-vdW-DF2 relaxation of a slab in our DFT code (72 atoms): 34 s on 16 vCPUs (AMD EPYC).", "rev-vdW-DF2 single point on a slab in our DFT code, with a search for lower electronic states, 3 runs (72 to 81 atoms): 25 to 456 s each on 16 vCPUs (AMD EPYC).", "r²SCAN+rVV10 single point on a slab in our DFT code, with a search for lower electronic states, 2 runs (72 to 81 atoms): 122 to 200 s each on 16 vCPUs (AMD EPYC).", "optB88-vdW single point on a slab in our DFT code, with a search for lower electronic states, 2 runs (72 to 81 atoms): 38 to 88 s each on 16 vCPUs (AMD EPYC, Intel Xeon).", "RPBE single point on a slab in our DFT code, with a search for lower electronic states, 2 runs (72 to 81 atoms): 29 to 74 s each on 16 vCPUs (AMD EPYC, Intel Xeon).", "searches for saddles and their ends with a learned potential, and not DFT (81 atoms): 32 s on one shared H100.", "rev-vdW-DF2 force constants of an adsorbate by finite differences in our DFT code, 2 runs (81 atoms): 554 to 983 s each on 16 vCPUs (Intel Xeon)."]}